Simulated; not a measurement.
{"formula": "MnRhSbO6", "space_group": "C2/c", "property": "relaxed structure and formation energy", "method": {"name": "r²SCAN+U (U = 1.7 eV on Mn)", "program": "dft", "known_error": "On oxides and halides with a U in our tests, it missed measured formation enthalpies by 0.03 eV per atom and volumes by 1% on average. Its competing phases and elements may have used any of our builds. Put on one zero, their energies agreed within 0.13 meV per atom in nine of ten, but about one magnetic run in fifty ended in another state."}, "notes": ["The hull is built from a list of measured and predicted phases of these elements, in the same method. Most of those were relaxed by a learned potential and then loosely by DFT, which in a few left the potential's cell as it was.", "The energies of the metals with a U, and of O₂, F₂ and Cl₂, each have a shift that is fitted to measured formation enthalpies.", "The states at the Fermi level are averaged over about 0.1 eV.", "A label such as O1 counts that element's sites, in the structure's order.", "Our list of phases has no other structure of this formula, so none was compared.", "The magnetic orders were compared without spin–orbit coupling, which is strong on Rh, and can change which is lowest.", "r²SCAN+U can choose the wrong magnetic order, or give one to a crystal that really has none.", "With a U, an order of the d orbitals can distort a crystal far more than it really does."], "caution": "Some of these results are doubtful; see the notes after them.", "values": {"formation_energy_eV_per_atom": -1.44, "energy_above_hull_meV_per_atom": 131, "band_gap_eV": 0.0, "states_at_fermi_level_per_eV_per_atom": 0.33, "unenhanced_sommerfeld_coefficient_mJ_per_K2_per_mol_of_atoms": 0.77, "density_g_per_cm3": 6.36, "volume_Å3_per_atom": 10.9, "magnetic_order": "ferrimagnetic", "kind_of_order_is_decided_in_this_method": true, "net_moment_μB_per_formula_unit": 3.0, "formation_energy_with_spin_orbit_eV_per_atom": -1.437, "band_gap_with_spin_orbit_eV": 0.0, "states_at_fermi_level_with_spin_orbit_per_eV_per_atom": 0.33, "dimensions_of_bonding": 3, "is_polar": false, "nearest_neighbours_Å": {"Rh–O": 1.96, "Mn–O": 1.98, "Sb–O": 1.98}, "neighbours": {"Mn": "6 O (2 at 1.98, 2 at 2.02 and 2 at 2.21 Å) [MnO₆ octahedron, uneven bonds, angles 85 to 95°]", "Rh": "6 O (2 at 1.96, 2 at 1.99 and 2 at 2.01 Å) [RhO₆ octahedron, angles 84 to 95°]", "Sb": "6 O (2 at 1.98, 2 at 1.99 and 2 at 2.00 Å) [SbO₆ octahedron, angles 84 to 95°]", "O1": "1 Rh at 1.96 Å, 1 Sb at 1.98 Å and 1 Mn at 2.21 Å", "O2": "1 Mn at 1.98 Å, 1 Sb at 2.00 Å and 1 Rh at 2.01 Å", "O3": "1 Sb at 1.99 Å, 1 Rh at 1.99 Å and 1 Mn at 2.02 Å"}, "shortest_distances_of_other_pairs_Å": {"Rh–Sb": 2.9, "Mn–Sb": 3.6, "Mn–Rh": 3.61}, "lowest_mixture_of_other_formulas": [{"formula": "MnSbO4", "space_group": "Cmmm", "share_of_atoms": 0.667, "formation_energy_eV_per_atom": -1.83, "structure_is_by_analogy": true}, {"formula": "RhO2", "space_group": "P4_2/mnm", "share_of_atoms": 0.333, "formation_energy_eV_per_atom": -1.055, "structure_is_from": "the Materials Project"}], "energy_above_that_mixture_meV_per_atom": 131}, "structure": {"cell": {"a": 5.192, "b": 8.691, "c": 8.707, "beta": 93.17}, "sites": [["Mn", "4a", 0, 0, 0], ["Rh", "4e", 0, 0.3314, 0.25], ["Sb", "4e", 0, 0.6656, 0.25], ["O", "8f", 0.1454, 0.4968, 0.1293], ["O", "8f", 0.163, 0.167, 0.1263], ["O", "8f", 0.1647, 0.1719, 0.6273]], "relaxed_in": "r²SCAN+U (U = 1.7 eV on Mn)", "before_relaxation": {"source": "a calculated one from the Alexandria database", "space_group": "P-31c", "cell": {"a": 5.213, "c": 9.074}, "sites": [["Mn", "2b", 0, 0, 0], ["Rh", "2c", "1/3", "2/3", 0.25], ["Sb", "2d", "2/3", "1/3", 0.25], ["O", "12i", 0.0038, 0.3535, 0.1309]]}}, "notes_on_the_results": {"notes": ["A learned potential took the relaxation's first steps, and DFT finished it.", "The values with spin–orbit coupling rest on a further run, with no atom moved and the spins started along c. All the others leave it out. The coupling's change in the states at the Fermi level is only rough, above all near a band's edge, since its tetrahedra aren't corrected for the bands' curvature.", "Through its 6 O, Mn shares corners with 6 Rh and 6 Sb. Through its 6 O, Rh shares edges with 3 Sb, and corners with 6 Mn. Through its 6 O, Sb shares edges with 3 Rh, and corners with 6 Mn.", "The formation energy is relative to Mn's fitted energy, fcc Rh, rhombohedral Sb and O₂'s fitted energy.", "Occupations of the d shells' natural orbitals, out of 1 for each spin, with U = 1.7 eV on Mn: Mn, majority 0.99 × 3, 0.95, 0.55 and minority 0.20, 0.13, 0.07, 0.05, 0.04.", "The electrons with a U may settle in several states, and this is the lowest that a search found in this cell. The orbitals with a U have less symmetry than the starting structure, and the atoms were free to follow.", "The crystal comes out as a metal with its U, which suits insulators: a U favours moments, and an order of charges or orbitals that would open a gap can be missed.", "r²SCAN+U can leave a compound of trivalent Mn without a gap, and in another magnetic order, where the real one is an insulating antiferromagnet.", "The search for its ground state included starts in which octahedra of Mn had been given a Jahn–Teller distortion. Other distortions weren't searched for, so the crystal may be unstable against one.", "Its competing phases had fewer starts in their searches, so one with Mn may have a lower state too, which would raise the energy above the hull."]}, "run_times": {"relaxation_and_ground_state": ["The learned potential PET-OMat, first guess at the structure, which DFT may not use (18 atoms): 15 s on 4 vCPUs (AMD EPYC).", "r²SCAN+U single point (18 atoms, 48 k-points, spin-polarised): 2.7 min on 4 vCPUs (AMD EPYC).", "r²SCAN+U single point, 2 runs (18 atoms, spin-polarised, light settings): 21 s (144 k-points) and 1.7 min (196 k-points) on 16 vCPUs.", "r²SCAN+U search for the lowest filling of the orbitals, 3 runs (18 atoms, 18 k-points, spin-polarised, light settings): 15 to 27 s each on 4 vCPUs, summing to 58 s.", "r²SCAN+U search for the lowest filling of the orbitals, 2 runs (spin-polarised, light settings): 8 s (18 atoms, 18 k-points) and 52 s (72 atoms, 6 k-points) on 16 vCPUs.", "r²SCAN+U single point, 13 runs (18 atoms, spin-polarised): from 11 s (48 k-points, light settings) to 27 s (48 k-points) on 4 vCPUs, summing to 4.3 min.", "r²SCAN+U single point, 46 runs (spin-polarised): from 6 s (18 atoms, 48 k-points) to 4.9 min (36 atoms, 240 k-points) on 16 vCPUs, summing to 44 min.", "r²SCAN+U relaxation, 15 runs (spin-polarised): from 23 s (18 atoms, 196 k-points, 7 steps) to 9.2 min (72 atoms, 60 k-points, 8 steps) on 16 vCPUs, summing to 40 min.", "r²SCAN+U single point with band energies, 2 runs (18 atoms, 600 k-points, spin-polarised): 51 s (bands at 72 k-points) and 66 s (bands at 333 k-points) on 16 vCPUs (Intel Xeon).", "r²SCAN+U single point with density of states (18 atoms, 108 k-points, 864-point k-mesh for the density of states, spin-polarised): 23 s on 16 vCPUs (Intel Xeon).", "r²SCAN+U+SOC single point with density of states (18 atoms, 108 k-points, 864-point k-mesh for the density of states): 15 min on 16 vCPUs (Intel Xeon).", "Together these used 28 vCPU-hours."]}}